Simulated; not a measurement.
{"formula": "ScIr2Zn", "space_group": "P4/mmm", "property": "Bader charges", "method": {"name": "r²SCAN, with Bader's analysis of the density", "program": "our DFT code", "known_error": "In our tests on over 100 crystals, our DFT code's and VASP's mean charges of an element differed by 0.01 e in the median, and by about 0.3 e at most, in perchlorates, where our DFT code's match a calculation with all the electrons."}, "notes": ["A Bader charge is not an oxidation state: in a salt it's usually smaller, and in an alloy it also counts how the atoms share the space.", "Our own script averages the atoms' charges, and gives any maximum of the density on a bond between two like atoms of a non-metal or metalloid to those atoms.", "Electrons between the atoms, as in an electride, count as an atom's unless the density has a maximum there.", "The values leave out spin–orbit coupling."], "caution": "The crystal's structure or ground state is in some doubt; see the notes after the results.", "values": {"mean_charges_e": {"Sc": 1.61, "Ir": -1.0, "Zn": 0.39}, "mean_basin_volumes_Å3": {"Sc": 9.0, "Ir": 19.8, "Zn": 11.2}}, "structure": {"cell": {"a": 4.096, "c": 3.562}, "sites": [["Sc", "1a", 0, 0, 0], ["Ir", "2e", 0, 0.5, 0.5], ["Zn", "1c", 0.5, 0.5, 0]], "relaxed_in": "r²SCAN", "starting_structure": "a calculated one from the Alexandria database"}, "ground_state": {"method": "r²SCAN", "program": "our DFT code", "energy_above_hull_meV_per_atom": 39, "magnetic_order": "none"}, "notes_on_the_results": {"notes": ["The remaining notes are on the crystal's structure and ground state.", "Started from a learned potential's guess instead, DFT relaxes the crystal into another form, with space group P4/mmm and 14.92 Å³ per atom, which is 6 meV per atom lower, and which the energy above the hull doesn't count."]}, "run_times": {"this_property": ["Our DFT code, r²SCAN single point with Bader charges (4 atoms, 3,328 k-points): 17 s on 4 vCPUs (AMD EPYC)."]}}